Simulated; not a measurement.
{"formula": "SrScMg2In4", "space_group": "R-3m", "property": "relaxed structure and formation energy", "method": {"name": "r²SCAN", "program": "dft", "known_error": "On alloys and other crystals with few anions or none in our tests, it missed measured formation enthalpies by 0.05 eV per atom and volumes by 1.5% on average. Its competing phases and elements may have used any of our builds. Put on one zero, their energies agreed within 0.13 meV per atom in nine of ten, but about one magnetic run in fifty ended in another state."}, "notes": ["A learned potential took the relaxation's first steps, and DFT finished it. No distortion of lower symmetry was looked for, except any that an order of spins or orbitals brings, so the crystal may be unstable against one.", "The hull is built from a list of measured and predicted phases of these elements, in the same method. Most of those were relaxed by a learned potential and then loosely by DFT, which in a few left the potential's cell as it was.", "In our tests the cohesive energies of 22 transition metals missed by 0.4 eV per atom on average, and a compound carries its elements' errors in proportion.", "The states at the Fermi level are averaged over about 0.1 eV.", "A label such as In1 counts that element's sites, in the structure's order.", "Our list of phases has no other structure of this formula, so none was compared."], "structure": {"cell": {"a": 4.836, "c": 31.584}, "sites": [["Sr", "3a", 0, 0, 0], ["Sc", "3b", 0, 0, 0.5], ["Mg", "6c", 0, 0, 0.2335], ["In", "6c", 0, 0, 0.1268], ["In", "6c", 0, 0, 0.3999]], "relaxed_in": "r²SCAN", "before_relaxation": {"source": "a calculated one from the Alexandria database", "space_group": "R-3m", "cell": {"a": 4.89, "c": 31.155}, "sites": [["Sr", "3a", 0, 0, 0], ["Sc", "3b", 0, 0, 0.5], ["Mg", "6c", 0, 0, 0.235], ["In", "6c", 0, 0, 0.1268], ["In", "6c", 0, 0, 0.398]]}}, "values": {"formation_energy_eV_per_atom": -0.353, "energy_above_hull_meV_per_atom": 102, "cohesive_energy_eV_per_atom": 2.71, "band_gap_eV": 0.0, "states_at_fermi_level_per_eV_per_atom": 0.42, "unenhanced_sommerfeld_coefficient_mJ_per_K2_per_mol_of_atoms": 1.0, "density_g_per_cm3": 4.99, "volume_Å3_per_atom": 26.66, "magnetic_order": "none", "dimensions_of_bonding": 3, "is_polar": false, "nearest_neighbours_Å": {"Mg–In": 2.92, "Sc–In": 3.06, "Sr–In": 3.5}, "neighbours": {"Sr": "6 In at 3.50 Å", "Sc": "8 In (6 at 3.06 and 2 at 3.16 Å) and 6 Mg at 3.50 Å", "Mg": "7 In (3 at 2.92, 3 at 2.98 and 1 at 3.37 Å) and 3 Sc at 3.50 Å", "In1": "4 Mg (3 at 2.92 and 1 at 3.37 Å), 3 Sc at 3.06 Å and 3 In at 3.38 Å", "In2": "3 Mg at 2.98 Å, 1 Sc at 3.16 Å, 3 In at 3.38 Å and 3 Sr at 3.50 Å"}, "lowest_mixture_of_other_formulas": [{"formula": "ScMgIn2", "space_group": "P4/mmm", "share_of_atoms": 0.5, "formation_energy_eV_per_atom": -0.439, "structure_is_from": "Alexandria"}, {"formula": "SrMg2In2", "space_group": "I4/mmm", "share_of_atoms": 0.312, "formation_energy_eV_per_atom": -0.382, "structure_is_from": "the Materials Project"}, {"formula": "SrIn2", "space_group": "P6_3/mmc", "share_of_atoms": 0.188, "formation_energy_eV_per_atom": -0.621, "structure_is_from": "the Materials Project"}], "energy_above_that_mixture_meV_per_atom": 102}, "notes_on_the_results": {"notes": ["The formation energy is relative to fcc Sr (ferromagnetic in r²SCAN, unlike the real metal; the moments lower that metal by about 8 meV per Sr atom), hcp Sc (ferromagnetic in r²SCAN, unlike the real metal; the moments lower that metal by about 40 meV per Sc atom), hcp Mg and tetragonal In.", "No lower state came from starting with parallel or opposed spins."]}, "run_times": {"relaxation_and_ground_state": ["The learned potential PET-MAD, first guess at the structure, which DFT may not use (8 atoms): 17 s on 4 vCPUs (AMD EPYC).", "r²SCAN single point, 5 runs (8 atoms): from 7 s (200 k-points, light settings) to 25 s (400 k-points) on 4 vCPUs (Intel Xeon), summing to 71 s.", "r²SCAN single point, 3 runs (16 atoms, 100 k-points, spin-polarised, light settings): 12 to 18 s each on 16 vCPUs (Intel Xeon), summing to 47 s.", "r²SCAN relaxation (8 atoms, 242 k-points, 5 steps): 8 s on 16 vCPUs (Intel Xeon).", "r²SCAN single point with band energies (8 atoms, 256 k-points, bands at 150 k-points): 7 s on 16 vCPUs (Intel Xeon).", "Together these used 22 vCPU-minutes."]}}